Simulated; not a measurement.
{"formula": "Ag3Au2Ga", "space_group": "Pmm2", "property": "optical response and colour of a metal", "method": {"name": "r²SCAN", "program": "dft", "known_error": "In our tests on 21 metals, its reflectance near 633 nm missed the measured one by 4 percentage points in the median, but by 19 to 28 in copper, TiN and AuAl₂, and in an earlier test by 38 in VN."}, "notes": ["The spectrum is that of independent particles, without local fields or spin–orbit coupling. The free electrons' damping isn't calculated, but taken as 0.1 eV. The transitions between bands are smeared by 0.1 eV, and their lifetimes, which would smooth peaks and dips, are left out.", "A reflectance is a flat surface's at normal incidence, and the colour is that of its mirror reflection in daylight. They and ε are means over polarisations. The film is free-standing and has that mean ε, and the sunlight is AM1.5G. The sphere is far smaller than the wavelength, and a value for a range is a mean over photon energy.", "r²SCAN puts the filled d bands of Ag and Au too high, so any transitions from them begin too low, in a true metal by some tenths of an eV.", "The lowest plasmon is taken as the first energy at which ε₁ rises through zero with an ε₂ under 2, or under 5 if that zero is sharp."], "structure": {"cell": {"a": 2.811, "b": 4.612, "c": 7.991}, "sites": [["Ag", "1a", 0, 0, 0], ["Ag", "1a", 0, 0, 0.3382], ["Ag", "1b", 0, 0.5, 0.514], ["Au", "1c", 0.5, 0, 0.6742], ["Au", "1d", 0.5, 0.5, 0.1697], ["Ga", "1b", 0, 0.5, 0.8426]], "relaxed_in": "r²SCAN", "starting_structure": "a calculated one from the Alexandria database"}, "values": {"unscreened_plasma_energy_of_free_electrons_eV": 6.64, "least_unscreened_plasma_energy_over_polarisations_eV": 6.0, "polarisation_of_plasmon_and_onset": "along b", "lowest_plasmon_eV": null, "interband_onset_eV": null, "reflectance_percent": {"450 nm": 65, "550 nm": 65, "633 nm": 75, "650 nm": 77}, "permittivity_at_633_nm": {"ε1": -15, "ε2": 11}, "interband_ε2": {"0.5 eV": 88, "0.75 eV": 66, "1 eV": 49, "1.25 eV": 28, "1.5 eV": 17, "2 eV": 9.9, "3 eV": 6.7, "5 eV": 4.1}, "plasmonic_quality_−ε1/ε2_at_633_nm": 1.4, "colour_CIELAB": {"L*": 86, "a*": 5, "b*": 3, "C*": 6}, "sunlight_absorbed_by_an_opaque_piece_percent": 24, "daylight_through_a_10_nm_film_percent": 34, "width_of_hyperbolic_range_eV": 0.0, "absorption_of_a_small_sphere_in_water_um2_per_um3": {"400 to 700 nm": 23, "700 to 1350 nm": 2.2}, "mean_interband_ε2_from_800_to_2500_nm": 48}, "ground_state": {"method": "r²SCAN", "program": "dft", "energy_above_hull_meV_per_atom": 108, "magnetic_order": "none"}, "notes_on_the_results": {"notes": ["The free electrons' plasma energy is 6.64 eV (6.8 along a, 7.1 along b and 6.0 along c). The plasmon is given for light polarised along b, where the crystal conducts best. That polarisation's ε₁ first rises through zero at 6.21 eV, but with an ε₂ of 3.4 that is too damped to count as a plasmon. With such a loss a zero counts only if its width is under a fifth of its energy, and this one's width is 5.72 eV. That polarisation has no plasmon up to 23 eV.", "Up to 8 eV, the mean ε₂ of the transitions between bands has a local peak of 89 at 0.4 eV. For light polarised along b, the ε₂ of the transitions between bands is already over 1 at 0.3 eV, the lowest energy that is looked at, so no onset is given.", "At 633 nm, depending on the polarisation, it reflects 72% along a, 79% along b and 75% along c, a contrast of 7 points.", "The absorption of a small sphere of it in water has no strong, clear peak between 0.5 and 5 eV, but rises to 101 μm² per μm³ by 5 eV. The sphere's plasmon needs ε₁ near −3.5 and a small ε₂.", "From 6.21 eV to 7.33 eV, ε₁ is negative for one polarisation and positive for another. But to count as hyperbolic it has to be larger in size than ε₂ in both, and no such range is 0.05 eV wide. Within that stretch it comes nearest at 6.72 eV, where ε is −0.20 + 3.5i along a, 0.22 + 3.5i along b and 0.05 + 3.5i along c."]}, "run_times": {"this_property": ["r²SCAN single point with independent-particle optics (6 atoms, 560 k-points, 280-point k-mesh for the optics, 88 bands, k·p interpolation between the k-points): 73 s on 4 vCPUs (AMD EPYC)."]}}